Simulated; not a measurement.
{"formula": "CuInGeSe4", "space_group": "I-4", "property": "quasiparticle band gap", "method": {"name": "G₀W₀ from r²SCAN with the DFT code's correction for the incomplete basis, without phonons or spin–orbit coupling, but for the values that name the coupling", "program": "The DFT code, with the basis correction from", "known_error": "In our tests on 40 compounds of Cu, G₀W₀ from r²SCAN with the basis correction and the self-energy's diagonal alone missed 26 measured band gaps by 0.3 eV on average (by 14% in the median) and by 0.8 at worst, and was too wide in 6 and too narrow in 20. It lay from 0.19 eV below to 0.78 eV above the 14 measured optical gaps, which excitons can lower, and differed from them by 7% in the median. Spin–orbit coupling was included in those tests."}, "notes": ["For the gap with spin–orbit coupling, each band edge is moved as the coupling moves it in r²SCAN."], "values": {"band_gap_eV": 1.78, "gap_type": "direct", "valence_top_at": "Γ", "conduction_bottom_at": "Γ", "least_direct_gap_eV": 1.78, "numerical_error_eV": 0.25, "quasiparticle_weight_at_valence_top": 0.71, "quasiparticle_weight_at_conduction_bottom": 0.78, "gap_between_the_same_states_in_r²SCAN_eV": 1.06, "gap_between_the_same_states_with_bare_exchange_eV": 8.8, "band_gap_with_spin_orbit_eV": 1.71, "least_direct_gap_with_spin_orbit_eV": 1.71}, "measured": ["Measured on CuInGeSe4 (tetragonal): band gap 1.23 eV.", "Measured on CuInGeSe4 (tetragonal): band gap 1.26 eV."], "structure": {"cell": {"a": 5.744, "c": 10.655}, "sites": [["Cu", "2a", 0, 0, 0], ["In", "2b", 0, 0, 0.5], ["Ge", "2c", 0, 0.5, 0.25], ["Se", "8g", 0.2372, 0.232, 0.137]], "relaxed_in": "r²SCAN+rVV10", "starting_structure": "a calculated one from the Materials Project"}, "ground_state": {"method": "r²SCAN+rVV10", "program": "dft", "energy_above_hull_meV_per_atom": 0, "band_gap_eV": 1.04, "magnetic_order": "none"}, "notes_on_the_results": {"notes": ["G₀W₀ starts from r²SCAN without rVV10, whose gap on this structure is 1.06 eV.", "On 75 k-points, with the screening and the empty bands cut off at 100 eV, G₀W₀'s gap is an unconverged 1.49 eV between the final edge states. Extrapolating the mesh, from 32 and 75 points, changes that by +0.03 eV. The DFT code's own correction for the incomplete basis, taken from two further runs on that finer mesh, one without it and one with it and with the program's own choice of bands and screening cutoff, changes it by +0.27 eV. The numerical error is about ±0.25 eV, mostly from the basis. The basis's share of that error isn't measured for this crystal, but is taken as 40% of the correction, and at least 0.25 eV.", "The compact d levels of Cu converge very slowly with the basis in GW, so where they form a band edge, the gap rests on the DFT code's correction for that basis, and may be off by a few tenths of an eV.", "As is usual, this G₀W₀ takes only the self-energy's diagonal, and linearises the quasiparticle equation. The weights Z are from the runs without the basis correction.", "The DFT code gives the quasiparticle levels and their correction for the basis, and our own scripts extrapolate them in k-points and interpolate them onto a denser mesh of k-points."]}, "run_times": {"this_property": ["G₀W₀@r²SCAN quasiparticle energies with their ground state (7 atoms, 32 k-points, 454 bands, 100 eV screening cutoff): 28 s on 4 vCPUs (AMD EPYC).", "G₀W₀@r²SCAN quasiparticle energies with their ground state (7 atoms, 75 k-points, 454 bands, 100 eV screening cutoff): 25 s on 16 vCPUs (AMD EPYC).", "r²SCAN+rVV10 single point with band energies (7 atoms, 4×4×4 k-mesh, bands at 12 k-points): 9 s on 4 vCPUs (AMD EPYC).", "G₀W₀@r²SCAN quasiparticle energies without the basis correction, with their ground state (7 atoms, 75 k-points, 454 bands, 100 eV screening cutoff): 56 s on 4 vCPUs (Intel Xeon).", "G₀W₀@r²SCAN quasiparticle energies with the basis correction, with their ground state (7 atoms, 75 k-points, 294 bands, 100 eV screening cutoff): 65 s on 4 vCPUs (Intel Xeon).", "r²SCAN single point, 2 runs (7 atoms): 8 s (4×4×4 k-mesh) and 12 s (245 k-points) on 4 vCPUs (AMD EPYC).", "r²SCAN single point with band energies, 2 runs (7 atoms, 4×4×4 k-mesh): 7 s (bands at 3 k-points) and 14 s (bands at 62 k-points) on 4 vCPUs (AMD EPYC).", "r²SCAN+SOC single point with band energies (7 atoms, 4×4×4 k-mesh, with a search for the band edges over many further k-points): 7 s on 16 vCPUs (AMD EPYC).", "Together these used 22 vCPU-minutes."]}}